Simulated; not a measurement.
{"title": "Later ligand exchange, on hydroxylated monoclinic HfO₂(-111), with 2.3 terminal OH and 2.3 bridging OH per nm²: first Hf(NEt₂)₄ binds at O–H and loses NEt₂ as HNEt₂; and in this step the grafted group loses NEt₂ as HNEt₂ to another O–H", "sort": "later ligand exchange", "process": "Steps of this sort occur in a precursor's half-cycle of atomic layer deposition. These molecules and this surface are one of many combinations that were calculated for comparison, and need not be a working process.", "equation": "O–H* + O–Hf(NEt₂)₃* → (O)₂Hf(NEt₂)₂* + HNEt₂", "notation": "A star marks what is bound to the surface. The atoms before a grafted atom count the surface's hydrogens that its ligands have taken, and it may be bonded to more. NEt₂ is diethylamido.", "surface": "hydroxylated monoclinic HfO₂(-111), with 2.3 terminal OH and 2.3 bridging OH per nm², carrying the product of O–H* + Hf(NEt₂)₄ → O–Hf(NEt₂)₃* + HNEt₂. Its Hf atom is bonded to two O of the face's own", "molecules": ["Hf(NEt₂)₄, tetrakis(diethylamido)hafnium", "HNEt₂, diethylamine"], "series": [{"series": "on several surfaces: first Hf(NEt₂)₄ binds at X–H and loses NEt₂ as HNEt₂; and in this step the grafted group loses NEt₂ as HNEt₂ to another X–H", "what_changes": "the surface", "here": "hydroxylated monoclinic HfO₂(-111), with 2.3 terminal OH and 2.3 bridging OH per nm²"}, {"series": "on hydroxylated monoclinic HfO₂(-111), with 2.3 terminal OH and 2.3 bridging OH per nm²: first HfL₄ binds at O–H and loses L as HL; and in this step the grafted group loses L as HL to another O–H", "what_changes": "the ligand L", "here": "NEt₂"}, {"series": "on hydroxylated monoclinic HfO₂(-111), with 2.3 terminal OH and 2.3 bridging OH per nm²: Hf(NEt₂)₄ loses one NEt₂ after another, the first as it arrives from the gas", "what_changes": "the number of ligands already lost", "here": 1}], "method": {"slab": "The slab was cut from the bulk crystal, with 3 trilayers, of which the lowest is held. Water was split on it, at places that were sought with the learned potential PET-MAD and ranked in r²SCAN+rVV10. Its back has the same ending, which is held too. The cell has r²SCAN+rVV10's own lattice constants. A terminal OH can lean over to bridge two Hf at almost no change of energy, so an adsorbate can move it. On the like face of ZrO₂ every OH is bridging. For this record DFT relaxed all but the 45 held atoms of the slab's 171 (Hf₃₇C₁₂H₄₁N₃O₇₈), in a periodic cell of 11.87 by 12.09 Å at 114° (1.31 nm²) that is 30 Å high.", "dft": "Plane-wave PAW DFT in our DFT code, with a cutoff of 540 eV (around which the plane waves fade out), the Γ point alone, Gaussian smearing of 0.01 eV and a dipole correction. Each gas is one molecule in a box, at the same cutoff. Structures were converged on r²SCAN+rVV10's own forces, to 0.03 eV/Å unless a doubt says otherwise, by our optimiser, in which a learned potential only chooses the next point. Each energy is then a single point with a search for lower electronic states, magnetic ones included. The values in HSE06-D3(BJ), rev-vdW-DF2, RPBE and ωB97M-V are such single points on r²SCAN+rVV10's structures, and not those methods' own minima or saddles. RPBE has no dispersion term, so can put a state that dispersion binds, as it does a large adsorbed molecule, far too high.", "search": "Paths were searched with the potential PET-MAD (PET-MAD-S 1.6, learned from r²SCAN without spin), with D3(BJ) added. From 24 choices of reacting atoms it relaxed 263 poses with the bonds half made, tried to climb from 34 of them to saddles, and drove the bonds from 20 other starts, and found 30 paths, repeats included. The choices were of these sorts: at an OH bonded to two Hf, with that group's own hydrogen; at an O atom bonded to three Hf, with the proton of a neighbour, an OH bonded to two Hf; with the proton of an OH bonded to two Hf, the Hf keeping the bonds that it has. A second learned potential made 189 further searches for saddles. 3 of the lowest paths were then tried in DFT. The record gives one that runs downhill from the gas if there is one, and otherwise the lowest, preferring those without side reactions. Each saddle has a negative curvature in DFT, and was followed down on both sides. A lower path, or another reaction altogether, may exist.", "zero_point_terms": "They are harmonic, from the vibrations of 17 atoms at and around the reacting bonds, with all the others held. Each is for r²SCAN+rVV10's own states, and needn't suit a method whose value is between others. None is given for a value whose free molecule isn't wholly among those atoms.", "warnings": "The optimiser's points go through the program's interface for dynamics, which can warn of a trajectory's energy whenever the search jumps to an unrelated structure. A real change of electronic state at a given structure shows against its single point, and is then listed as a doubt."}, "known_errors": ["This sort of step missed our check against measurements. Against 4 measured apparent activation energies, of silanes with silica's OH and of water with Al–CH₃, with zero-point terms added, r²SCAN+rVV10 was off by 0.27 eV on average (31% of their mean size), and too low in 2. On the same structures the error was 0.26 eV (30%) in HSE06-D3(BJ), 0.28 eV (33%) in rev-vdW-DF2, 0.48 eV (56%) in RPBE. Of 5 differences over 0.3 eV between those cases, r²SCAN+rVV10 had the right sign in 3, and was off by 0.45 eV (55%) on average. One reference was measured in supercritical CO₂, and one is our slope through two measured rates. No barrier of a metal precursor, or on a nitride, was checked. As a rough test of energies, one molecule's ligand exchanges in r²SCAN+rVV10 released this share of a whole cycle's measured heat, which includes the film's condensation: 72% for Al₂O₃.", "In 97 random steps of this kind, searched with one potential, a second search with twice the tries found a path more than 0.1 eV lower, or one with no barrier, in 16, where barriers averaged 0.9 eV. Three slower ones hadn't ended, and neither search can find a mechanism that wasn't among its routes.", "On our structures, mostly of non-metals, VASP's single points repeated 133 of r²SCAN+rVV10's barriers to 0.008 eV on average (1% of their mean size), and 159 reaction energies to 0.012 eV (1%). A finer k-mesh moved such values by under 0.01 eV on average (under 1%), and by 0.17 eV at most.", "Energies are electronic ones, extrapolated to no smearing, with no zero-point, thermal or entropy terms and no spin–orbit coupling. They hold for this slab and coverage, and the slab's size wasn't varied for this case."], "doubts": ["Some of these results are doubtful; see the notes after them."], "reacting_bonds": {"site_and_mechanism": "with the proton of an OH bonded to two Hf, the Hf keeping the bonds that it has", "bonds_to_form": ["H119–N129"], "bonds_to_break": ["O116–H119"], "bonds_free_to_break_or_stay": ["Hf100–N129", "Hf126–N129"]}, "outcome": "One saddle was found on the path. The path's largest rise is from the surface before the step to the products apart.", "values": [{"quantity": "barrier", "definition": "The energy of the saddle less that of the surface before the step. The path itself starts 0.45 eV above the latter, and no barrier between those two was calculated.", "eV": {"r²SCAN+rVV10": 0.71, "HSE06-D3(BJ)": 0.77, "rev-vdW-DF2": 0.59, "RPBE": 0.45, "ωB97M-V": 0.84}, "agreement": "The slab's 4 methods with dispersion span 0.25 eV, or 35% of r²SCAN+rVV10's value.", "zero_point_term_to_add_eV": {"r²SCAN+rVV10": -0.13}}, {"quantity": "reverse barrier", "definition": "The energy of the saddle less that of the path's end.", "eV": {"r²SCAN+rVV10": 0.43, "HSE06-D3(BJ)": 0.46, "rev-vdW-DF2": 0.44, "RPBE": 0.62, "ωB97M-V": 0.52}, "agreement": "The slab's 4 methods with dispersion span 0.09 eV, or 21% of r²SCAN+rVV10's value.", "zero_point_term_to_add_eV": {"r²SCAN+rVV10": -0.18}}, {"quantity": "largest rise", "definition": "Each method's own largest rise from one state to a later one, between the reactants and the products, among the states that it calculated. In r²SCAN+rVV10 it's from the surface before the step to the products apart.", "eV": {"r²SCAN+rVV10": 1.22, "HSE06-D3(BJ)": 1.25, "rev-vdW-DF2": 0.96, "RPBE": 0.45, "ωB97M-V": 1.43}, "agreement": "The slab's 4 methods with dispersion span 0.47 eV, or 39% of r²SCAN+rVV10's value."}, {"quantity": "reaction energy", "definition": "The energy of the products apart less that of the surface before the step. It's negative where the step releases energy. The surface after was relaxed from this path's end, and may not be in its lowest form.", "eV": {"r²SCAN+rVV10": 1.22, "HSE06-D3(BJ)": 1.25, "rev-vdW-DF2": 0.96, "RPBE": -0.57, "ωB97M-V": 1.43}, "agreement": "The slab's 4 methods with dispersion agree on the sign, and span 0.47 eV, or 39% of r²SCAN+rVV10's value. RPBE, without dispersion, has the opposite sign to r²SCAN+rVV10."}, {"quantity": "reaction energy to the lowest product found", "definition": "The same equation's energy, to the lowest product of a separate search over sites and conformers, which a learned potential proposed and DFT relaxed. No path to that product was calculated. This case's series take this value. Its route or site, before it relaxed: at an O atom bonded to three Hf, with the proton of a neighbour, an OH bonded to two Hf. In it Hf100 is bonded to O121, O112, O94, O79, O88, O109 and O103; O103 is bonded to Hf91, Hf99, Hf126 and Hf100; O116 is bonded to Hf91, Hf126 and Hf107; Hf126 is bonded to O121, N159, O116, N144, O103 and O109.", "eV": {"r²SCAN+rVV10": 0.6, "HSE06-D3(BJ)": 0.58, "rev-vdW-DF2": 0.35, "RPBE": -1.48, "ωB97M-V": 0.73}, "agreement": "The slab's 4 methods with dispersion agree on the sign, and span 0.38 eV, or 63% of r²SCAN+rVV10's value. RPBE, without dispersion, has the opposite sign to r²SCAN+rVV10."}, {"quantity": "reaction energy before anything leaves", "definition": "The energy of the path's end less that of the surface before the step.", "eV": {"r²SCAN+rVV10": 0.28, "HSE06-D3(BJ)": 0.32, "rev-vdW-DF2": 0.15, "RPBE": -0.17, "ωB97M-V": 0.32}, "agreement": "The slab's 4 methods with dispersion agree on the sign, and span 0.17 eV, or 61% of r²SCAN+rVV10's value. RPBE, without dispersion, has the opposite sign to r²SCAN+rVV10.", "zero_point_term_to_add_eV": {"r²SCAN+rVV10": 0.05}}, {"quantity": "desorption energy of what leaves", "definition": "The energy of the products apart less that of the path's end. It includes the surface's relaxation afterwards, and no barrier to it was searched for.", "eV": {"r²SCAN+rVV10": 0.94, "HSE06-D3(BJ)": 0.94, "rev-vdW-DF2": 0.82, "RPBE": -0.4, "ωB97M-V": 1.11}, "agreement": "The slab's 4 methods with dispersion agree on the sign, and span 0.29 eV, or 31% of r²SCAN+rVV10's value. RPBE, without dispersion, has the opposite sign to r²SCAN+rVV10."}], "rate_constants": {"about": "log₁₀ of rates in s⁻¹ over one saddle at one site, by harmonic transition-state theory. Each takes its method's energies, and r²SCAN+rVV10's quantum vibrations of the atoms that the zero-point terms cover, with those under 50 cm⁻¹ raised to that. The spread is that of the methods with dispersion. It isn't the whole error, since tunnelling, other paths, anharmonic motion and the other atoms' entropy are left out. None is given where a barrier is too low for the theory, or from a molecule that the method binds by under 3kT. They haven't been checked against measurements, and aren't rates of growth or etching.", "tables": [{"of": "From the surface before the step over the saddle. The products lie above this saddle, so the whole step can be far slower.", "rates": [{"celsius": 100, "log10_per_second": {"r²SCAN+rVV10": 4.9, "HSE06-D3(BJ)": 4.0, "rev-vdW-DF2": 6.5, "RPBE": 8.4, "ωB97M-V": 3.1}, "spread_in_decades": 3.4}, {"celsius": 200, "log10_per_second": {"r²SCAN+rVV10": 6.6, "HSE06-D3(BJ)": 5.9, "rev-vdW-DF2": 7.9, "RPBE": 9.4, "ωB97M-V": 5.2}, "spread_in_decades": 2.7}, {"celsius": 300, "log10_per_second": {"r²SCAN+rVV10": 7.8, "HSE06-D3(BJ)": 7.1, "rev-vdW-DF2": 8.8, "RPBE": 10.0, "ωB97M-V": 6.6}, "spread_in_decades": 2.2}, {"celsius": 400, "log10_per_second": {"r²SCAN+rVV10": 8.6, "HSE06-D3(BJ)": 8.0, "rev-vdW-DF2": 9.4, "RPBE": 10.5, "ωB97M-V": 7.6}, "spread_in_decades": 1.8}]}, {"of": "Backwards from the path's end over the saddle. The molecule can desorb instead, so this doesn't rank gases by how readily they react.", "rates": [{"celsius": 100, "log10_per_second": {"r²SCAN+rVV10": 9.3, "HSE06-D3(BJ)": 8.9, "rev-vdW-DF2": 9.2, "RPBE": null, "ωB97M-V": 8.1}, "spread_in_decades": 1.2}, {"celsius": 200, "log10_per_second": {"r²SCAN+rVV10": 10.1, "HSE06-D3(BJ)": 9.8, "rev-vdW-DF2": 10.0, "RPBE": null, "ωB97M-V": 9.1}, "spread_in_decades": 1.0}, {"celsius": 300, "log10_per_second": {"r²SCAN+rVV10": 10.6, "HSE06-D3(BJ)": 10.3, "rev-vdW-DF2": 10.5, "RPBE": null, "ωB97M-V": 9.8}, "spread_in_decades": 0.8}, {"celsius": 400, "log10_per_second": {"r²SCAN+rVV10": 11.0, "HSE06-D3(BJ)": 10.7, "rev-vdW-DF2": 10.9, "RPBE": null, "ωB97M-V": 10.3}, "spread_in_decades": 0.7}]}]}, "states": {"about": "All of these are r²SCAN+rVV10's, unless a key names another method. An atom's number is its place in the cell, and a bonded neighbour is any atom within about 1.3 times the sum of the covalent radii, which at a saddle can be a mere contact. Energies count from the surface before the step, with any arriving gas far away. An imaginary wavenumber is from DFT's curvature along a direction that the optimiser's model gave, so its size is a lower limit. A slab's gap and edges are those of the whole thin slab at its k-points, surface states and underside included, so they aren't the material's own. Where a molecule has no bound empty level, its LUMO is a state of its box. The dipole is the whole cell's, and is positive where its positive end is on top.", "in_order": [{"state": "the surface before the step", "is": "a minimum", "energy_eV": 0.0, "lengths_Å": {"H119–N129": 4.74, "O116–H119": 1.0, "Hf100–N129": 2.41, "Hf126–N129": 2.21}, "bonded_neighbours_Å": {"Hf100": "O79 2.10, O94 2.11, O103 2.11, O112 2.12, O109 2.19, O88 2.29, N129 2.41", "O116": "H119 1.00, Hf91 2.14, Hf107 2.16", "H119": "O116 1.00", "Hf126": "O121 1.93, O109 2.24, N159 2.06, N144 2.19, N129 2.21, C130 2.51", "N129": "C130 1.48, C128 1.49, Hf126 2.21, Hf100 2.41"}, "bader_charges_e": {"Hf100": 2.71, "O116": -1.33, "H119": 0.63, "Hf126": 2.5, "N129": -1.25}, "gap_eV": {"r²SCAN+rVV10": 3.37, "HSE06-D3(BJ)": 4.37}, "band_edges_from_the_vacuum_eV": {"r²SCAN+rVV10": {"highest_filled": -4.88, "lowest_empty": -1.51}, "HSE06-D3(BJ)": {"highest_filled": -5.49, "lowest_empty": -1.12}}, "dipole_e_Å": 0.51}, {"state": "the path's start", "is": "a minimum", "energy_eV": 0.45, "lengths_Å": {"H119–N129": 2.23, "O116–H119": 0.98, "Hf100–N129": 3.73, "Hf126–N129": 2.07}, "other_bonds_since_the_reactants": "Hf106–O122 and Hf126–C128 formed, and Hf126–C130 parted"}, {"state": "the saddle", "is": "a saddle", "energy_eV": 0.71, "lengths_Å": {"H119–N129": 1.37, "O116–H119": 1.21, "Hf100–N129": 3.67, "Hf126–N129": 2.2}, "angles_deg": {"O116–H119–N129": 169, "Hf100–N129–H119": 71, "Hf126–N129–H119": 95}, "imaginary_wavenumber_per_cm": 1004, "bonded_neighbours_Å": {"Hf100": "O79 1.96, O103 2.07, O112 2.08, O94 2.10, O109 2.20, O88 2.24", "O116": "H119 1.21, Hf91 2.07, Hf107 2.12", "H119": "O116 1.21", "Hf126": "O121 1.97, O109 2.22, N159 2.06, N144 2.11, N129 2.20, H136 2.27, C128 2.70", "N129": "C130 1.47, C128 1.47, Hf126 2.20"}, "bader_charges_e": {"Hf100": 2.67, "O116": -1.31, "H119": 0.56, "Hf126": 2.51, "N129": -1.23}, "gap_eV": {"r²SCAN+rVV10": 3.51, "HSE06-D3(BJ)": 4.49}, "dipole_e_Å": 0.61, "other_bonds_since_the_reactants": "Hf106–O122, Hf126–C128 and Hf126–H136 formed, and Hf126–C130 parted"}, {"state": "the path's end", "is": "a minimum", "energy_eV": 0.28, "lengths_Å": {"H119–N129": 1.03, "O116–H119": 2.02, "Hf100–N129": 3.64, "Hf126–N129": 2.31}, "bonded_neighbours_Å": {"Hf100": "O79 1.96, O112 2.07, O103 2.08, O94 2.09, O109 2.18, O88 2.25", "O116": "Hf91 1.99, Hf107 2.02", "H119": "N129 1.03", "Hf126": "O121 1.94, O109 2.15, N159 2.07, N144 2.09, N129 2.31", "N129": "H119 1.03, C130 1.48, C128 1.49, Hf126 2.31"}, "bader_charges_e": {"Hf100": 2.67, "O116": -1.29, "H119": 0.45, "Hf126": 2.51, "N129": -1.17}, "gap_eV": {"r²SCAN+rVV10": 3.7, "HSE06-D3(BJ)": 4.65}, "dipole_e_Å": 0.81, "other_bonds_since_the_reactants": "Hf106–O122 formed, and Hf126–C130 parted"}, {"state": "the surface after the step", "is": "a minimum", "bonded_neighbours_Å": {"Hf100": "O79 1.95, O112 2.06, O94 2.06, O103 2.06, O109 2.19, O88 2.28", "O116": "Hf91 1.97, Hf107 2.00", "Hf126": "O121 1.90, O109 1.97, N159 2.02, N144 2.12, C160 2.82"}, "bader_charges_e": {"Hf100": 2.66, "O116": -1.27, "Hf126": 2.44}, "gap_eV": {"r²SCAN+rVV10": 4.09, "HSE06-D3(BJ)": 5.03}, "band_edges_from_the_vacuum_eV": {"r²SCAN+rVV10": {"highest_filled": -5.26, "lowest_empty": -1.17}, "HSE06-D3(BJ)": {"highest_filled": -5.85, "lowest_empty": -0.82}}, "dipole_e_Å": 0.76, "other_bonds_since_the_reactants": "Hf106–O122 formed"}, {"state": "the leaving gas", "is": "a molecule of C₄H₁₁N", "lengths_Å": {"H119–N129": 1.02}, "bonded_neighbours_Å": {"H119": "N129 1.02", "N129": "H119 1.02, C130 1.46, C128 1.46"}, "bader_charges_e": {"H119": 0.33, "N129": -1.04}, "homo_lumo_gap_eV": {"r²SCAN+rVV10": 5.15, "HSE06-D3(BJ)": 5.58}}]}, "structures": {"about": "Positions in Å of the reacting groups and the atoms that hold them, with the vacuum along +z. The slab is periodic in its plane, so two bonded atoms may be printed a cell apart. The minima and saddles are r²SCAN+rVV10's.", "the path's start": "O79 -1.05 6.66 12.84; O88 -3.14 7.38 14.07; Hf91 2.12 9.04 14.51; O94 -0.03 5.04 14.81; Hf100 -1.08 6.86 14.80; O103 0.92 7.42 14.99; Hf107 -0.60 10.92 15.22; O109 -1.48 8.90 15.56; O112 -2.36 5.40 15.54; O116 1.08 9.91 16.17; H119 0.77 9.20 16.77; O121 -3.73 8.73 16.77; Hf126 -2.04 9.02 17.79; C127 -0.80 5.52 18.81; C128 -0.68 6.65 17.79; N129 -0.32 7.97 18.28; C130 0.75 8.02 19.26; C131 2.13 7.67 18.70; H132 -1.19 4.63 18.32; H133 -1.48 5.80 19.62; H134 0.18 5.27 19.22; H135 0.01 6.30 17.01; H136 -1.69 6.71 17.33; H137 0.53 7.37 20.11; H138 0.79 9.04 19.67; H139 2.45 8.39 17.95; H140 2.11 6.68 18.24; H141 2.87 7.67 19.51; N144 -1.39 11.05 17.64; N159 -3.02 8.84 19.59", "the saddle": "O79 -1.07 6.64 12.82; O88 -3.14 7.38 14.07; Hf91 2.09 9.07 14.57; O94 -0.03 5.04 14.82; Hf100 -1.08 6.85 14.77; O103 0.91 7.41 14.90; Hf107 -0.55 10.92 15.22; O109 -1.50 8.86 15.56; O112 -2.36 5.42 15.57; O116 1.01 9.82 16.17; H119 0.59 9.00 16.94; O121 -3.74 8.88 16.79; Hf126 -2.00 9.06 17.71; C127 -0.39 5.89 18.83; C128 -0.38 6.89 17.69; N129 0.05 8.28 17.96; C130 1.03 8.39 19.04; C131 2.42 7.89 18.64; H132 -0.80 4.95 18.45; H133 -1.01 6.23 19.65; H134 0.62 5.68 19.18; H135 0.20 6.44 16.88; H136 -1.45 6.89 17.33; H137 0.69 7.86 19.94; H138 1.10 9.44 19.32; H139 2.82 8.49 17.83; H140 2.37 6.85 18.31; H141 3.11 7.95 19.49; N144 -1.42 11.09 17.67; N159 -2.76 8.51 19.54", "the path's end": "O79 -1.06 6.65 12.82; O88 -3.14 7.38 14.07; Hf91 2.06 9.11 14.61; O94 -0.02 5.03 14.83; Hf100 -1.08 6.83 14.77; O103 0.91 7.40 15.00; Hf107 -0.49 10.91 15.24; O109 -1.50 8.79 15.63; O112 -2.36 5.41 15.56; O116 1.05 9.95 16.11; H119 0.47 8.36 17.21; O121 -3.77 8.97 16.81; Hf126 -2.05 9.04 17.69; C127 -0.50 5.64 18.93; C128 -0.49 6.61 17.77; N129 -0.02 8.00 18.05; C130 0.94 8.15 19.16; C131 2.34 7.68 18.80; H132 -0.94 4.70 18.57; H133 -1.11 6.00 19.75; H134 0.51 5.42 19.27; H135 0.11 6.17 16.98; H136 -1.54 6.66 17.41; H137 0.55 7.62 20.03; H138 0.96 9.21 19.43; H139 2.73 8.28 17.98; H140 2.33 6.63 18.49; H141 3.01 7.79 19.65; N144 -1.44 11.04 17.71; N159 -2.80 8.40 19.51"}, "notes_on_the_results": {"doubts": ["The path's start lies 0.45 eV above the surface before the step. No path up to it was converged, so a higher saddle may lie there.", "The path starts where Hf126–C130 parted already. No path up to there was converged, so a higher saddle may come first.", "This path's product lies 0.6 eV above the lowest that was found in r²SCAN+rVV10, so the rise to it is this path's alone, and the step's may be far lower."]}, "run_times": ["search for the lowest product with the learned potential PET-MAD and D3(BJ), 2 runs (171 to 187 atoms): 679 to 1,293 s each on 16 vCPUs (AMD EPYC, Intel Xeon).", "first guesses at the step's saddles with the learned potential PET-MAD and D3(BJ), 2 runs (171 to 187 atoms): 1,114 to 1,138 s each on 16 vCPUs (AMD EPYC).", "relaxations with a learned potential, and not DFT, 2 runs (155 to 171 atoms): 31 to 81 s each on one shared H100.", "checks of the proposed structures with the learned potential PET-MAD and D3(BJ), 3 runs (171 to 187 atoms): 179 to 362 s each on 8 vCPUs (AMD EPYC).", "r²SCAN+rVV10 relaxation in our DFT code, with the learned potential PET-MAD choosing the steps, 11 runs (126 to 171 atoms): 46 to 619 s each on 16 vCPUs (AMD EPYC, Intel Xeon, Intel Xeon 6975P-C).", "r²SCAN+rVV10 single point in our DFT code, with a search for lower electronic states, 15 runs (126 to 171 atoms): 105 to 1,087 s each on 16 vCPUs (AMD EPYC, AMD EPYC 9755, Intel Xeon).", "r²SCAN+rVV10 relaxation of a molecule in our DFT code, with the learned potential PET-MAD choosing the steps (61 atoms): 201 s on 16 vCPUs (AMD EPYC).", "r²SCAN+rVV10 single point of a molecule in our DFT code, with a search for lower electronic states (61 atoms): 147 s on 16 vCPUs (AMD EPYC).", "search for the step's paths with the learned potential PET-MAD and D3(BJ) (171 atoms): 7,632 s on 16 vCPUs (AMD EPYC).", "searches for saddles and their ends with a learned potential, and not DFT, 3 runs (171 atoms): 22 to 198 s each on one shared H100.", "turning groups about their bonds, with no energies: 3 s on 4 vCPUs (Intel Xeon).", "r²SCAN+rVV10 search for saddles and their ends in our DFT code, with the learned potential PET-MAD choosing the steps (171 atoms): 1,304 s on 16 vCPUs (Intel Xeon).", "r²SCAN+rVV10 relaxation of a molecule in our DFT code, with the learned potential PET-MAD choosing the steps, 2 runs (16 atoms): 46 to 47 s each on 8 vCPUs (AMD EPYC 9755, Intel Xeon).", "r²SCAN+rVV10 single point of a molecule in our DFT code, with a search for lower electronic states, 2 runs (16 atoms): 52 to 78 s each on 8 vCPUs (AMD EPYC 9755, Intel Xeon).", "rev-vdW-DF2 single point in our DFT code, with a search for lower electronic states, 2 runs (155 to 171 atoms): 177 to 229 s each on 16 vCPUs (Intel Xeon).", "RPBE single point in our DFT code, with a search for lower electronic states, 2 runs (155 to 171 atoms): 62 to 67 s each on 16 vCPUs (AMD EPYC).", "HSE06-D3(BJ) single point in our DFT code, with a search for lower electronic states, 2 runs (155 to 171 atoms): 742 to 1,373 s each on 16 vCPUs (AMD EPYC, Intel Xeon).", "ωB97M-V single point in our DFT code, with a search for lower electronic states, 2 runs (155 to 171 atoms): 2,426 to 3,401 s each on 16 vCPUs (AMD EPYC, Intel Xeon).", "rev-vdW-DF2 single point of a molecule in our DFT code, with a search for lower electronic states (16 atoms): 77 s on 8 vCPUs (Intel Xeon).", "RPBE single point of a molecule in our DFT code, with a search for lower electronic states (16 atoms): 44 s on 8 vCPUs (Intel Xeon).", "HSE06-D3(BJ) single point of a molecule in our DFT code, with a search for lower electronic states (16 atoms): 76 s on 8 vCPUs (Intel Xeon).", "ωB97M-V single point of a molecule in our DFT code, with a search for lower electronic states (16 atoms): 150 s on 8 vCPUs (Intel Xeon).", "rev-vdW-DF2 single points on 3 structures in our DFT code, with a search for lower electronic states (171 atoms): 266 s on 16 vCPUs (AMD EPYC).", "RPBE single points on 3 structures in our DFT code, with a search for lower electronic states (171 atoms): 200 s on 16 vCPUs (AMD EPYC).", "HSE06-D3(BJ) single points on 3 structures in our DFT code, with a search for lower electronic states (171 atoms): 2,396 s on 16 vCPUs (AMD EPYC).", "ωB97M-V single points on 3 structures in our DFT code, with a search for lower electronic states (171 atoms): 20,495 s on 16 vCPUs (Intel Xeon).", "r²SCAN+rVV10 force constants by finite differences in our DFT code, 4 runs (155 to 171 atoms): 1,043 to 2,519 s each on 16 vCPUs (AMD EPYC, Intel Xeon).", "r²SCAN+rVV10 force constants by finite differences in our DFT code (16 atoms): 563 s on 8 vCPUs (Intel Xeon)."]}